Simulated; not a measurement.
{"material": "amorphous Al₆₄Hf₃₆ oxide", "family": "amorphous high-κ oxides", "design": {"base": "Al", "second": "Hf", "second_percent": 36, "third": null, "third_percent": 0, "fourth": null, "fourth_percent": 0, "nitrogen": 0}, "nominal_atomic_percent": {"Al": 23.88, "Hf": 13.43, "O": 62.69}, "method": "One cell of this glass, which learned potentials quenched from the melt and DFT then relaxed. One cell's values scatter about the glass's. Springs kept the hot anions from pairing. So fast a quench leaves more disorder than a real glass has, and the composition may really crystallise or unmix. VASP then calculated the cells in r²SCAN+rVV10 at one k-point, without spin. A cell counts as relaxed if no force is over 0.15 eV/Å. A learned potential proposes how the ions follow a strain or a field, and directions in which it slides are pinned. That can leave one cell's modulus a fifth too high. The moduli are Voigt's averages, an upper bound. Neighbours are counted within 1.32 times the cation's usual distance to its three nearest anions, and their means are over the cations. The mean bond length averages each kind of bond's median. The formation energy is from the elements' crystals and molecules, whose runs had their own cutoff and k-meshes, with no correction. The electrons' responses are plain r²SCAN's. The spectrum is of independent electrons on a finer mesh, with the empty bands raised by HSE06's shift. Tauc's line is fitted where α is 30,000 to 200,000 per cm, and no gap is given where it ends well below the cells' lowest transitions. The index is at 633 nm, from ε∞ in a finite field, with that spectrum's dispersion.", "check_against_measurements": {"summary": "Against measurements on dense films and bulk glasses of oxides and oxynitrides, this method's mean error, and its root-mean-square error in a change, were: density 1% low and 5% (45 cases); Young's modulus 18% low and 21% (29 cases); index 1% high and 3% (34 cases); dielectric constant κ 3% low and 37% (76 cases); Tauc gap 13% low and 23% (31 cases, and 1 with no value). Over amorphous materials of all sorts, they were 1% high and 2% for 50 bond lengths, and 1% high and 13% for 53 coordination numbers. No formation energy or thermal conductivity was compared.", "properties": {"density": {"bar": "met", "least_change_taken_as_resolved": "12%"}, "Young's modulus": {"bar": "missed, with an error in a change of 21% (23% among films), against a bar of 11% and 64% for predicting no change", "least_change_taken_as_resolved": "26%"}, "refractive index": {"bar": "missed, with an error in a change of 4.1% among films, against a bar of 3.5% and 19% for predicting no change", "least_change_taken_as_resolved": "7%"}, "dielectric constant κ": {"bar": "missed, with an error in a change of 37% (45% among films), against a bar of 15% and 90% for predicting no change", "least_change_taken_as_resolved": "57%"}, "Tauc gap": {"bar": "missed, with an error in a change of 23%, against a bar of 9% and 39% for predicting no change", "least_change_taken_as_resolved": "26%"}, "mean bond length": {"bar": "missed, with an error in a change of 2.7% among films, against a bar of 2% and 22% for predicting no change", "least_change_taken_as_resolved": "4%"}, "mean coordination number": {"bar": "missed, with an error in a change of 13% (15% among films), against a bar of 10% and 69% for predicting no change", "least_change_taken_as_resolved": "17%"}}}, "atoms_in_the_cell": {"Al": 24, "Hf": 13, "O": 62}, "density_g_per_cm3": 6.019, "youngs_modulus_gpa": 170.353, "mean_coordination": 5.216, "mean_bond_length_angstrom": 1.933, "formation_energy_ev_per_atom": -3.416, "static_dielectric_constant": 13.926, "refractive_index": 1.87, "tauc_gap_ev": 5.819, "bulk_modulus_gpa": 150.601, "shear_modulus_gpa": 64.947, "electronic_dielectric_constant": 3.422, "hse06_gap_between_levels_at_gamma_ev": 5.525, "failures": [], "structure_from_the_learned_potential": {"cubic_cell_side_angstrom": 10.308, "positions_angstrom": {"Al": [[1.207, 7.486, 5.538], [0.402, 8.75, 0.987], [9.249, 5.192, 6.719], [10.186, 1.517, 8.723], [2.07, 2.465, 0.065], [2.654, 1.308, 3.966], [6.728, 0.746, 6.68], [9.154, 6.103, 1.332], [1.442, 4.679, 1.896], [7.815, 0.226, 9.518], [6.746, 1.736, 3.546], [9.945, 4.447, 9.633], [5.135, 9.61, 8.938], [1.176, 4.139, 5.036], [9.755, 6.077, 4.222], [9.339, 9.197, 3.775], [2.793, 8.888, 2.99], [6.914, 5.331, 3.54], [2.347, 1.251, 7.211], [7.639, 2.908, 7.972], [9.447, 9.557, 6.89], [7.211, 3.824, 0.886], [6.171, 8.546, 2.912], [4.066, 9.995, 5.94]], "Hf": [[4.72, 3.295, 5.444], [5.849, 5.207, 8.153], [9.773, 1.648, 1.669], [3.613, 7.124, 0.581], [4.509, 3.974, 2.282], [2.178, 5.04, 8.003], [4.606, 0.891, 1.725], [7.198, 7.297, 10.048], [2.013, 8.324, 8.336], [4.844, 2.381, 9.044], [9.67, 1.854, 5.252], [6.948, 7.697, 5.838], [4.045, 6.6, 5.082]], "O": [[9.158, 2.935, 8.924], [3.057, 9.951, 4.464], [6.395, 3.722, 4.219], [8.56, 1.666, 3.553], [3.12, 5.305, 1.528], [6.764, 7.741, 1.509], [2.353, 6.561, 9.399], [4.39, 8.397, 2.282], [5.37, 6.387, 9.884], [0.805, 4.99, 3.489], [4.061, 2.301, 3.439], [6.781, 9.144, 9.372], [2.492, 7.541, 4.249], [9.258, 7.739, 0.744], [6.214, 4.971, 1.907], [9.221, 0.052, 8.457], [1.395, 2.945, 1.693], [6.054, 0.086, 2.823], [6.137, 2.46, 1.892], [3.835, 2.706, 0.682], [1.95, 8.054, 1.604], [8.335, 6.194, 5.462], [8.144, 1.869, 6.544], [8.358, 0.743, 0.713], [10.268, 7.759, 4.156], [7.723, 4.586, 7.476], [5.66, 3.021, 7.239], [3.444, 1.609, 5.868], [9.815, 10.137, 5.235], [5.964, 6.76, 4.081], [1.354, 3.761, 9.372], [8.83, 3.352, 1.319], [6.868, 1.364, 8.559], [2.73, 0.398, 2.259], [3.971, 4.337, 8.653], [4.975, 8.404, 5.649], [0.928, 9.098, 9.678], [0.38, 8.316, 6.938], [0.633, 1.504, 7.123], [3.834, 8.587, 9.404], [5.065, 5.35, 6.312], [5.165, 0.071, 7.351], [2.914, 1.776, 8.772], [2.688, 9.816, 7.132], [8.556, 5.752, 2.946], [10.182, 9.883, 2.348], [2.513, 4.05, 6.214], [10.28, 5.408, 8.156], [9.801, 3.792, 5.686], [7.661, 9.431, 6.6], [2.639, 6.895, 6.738], [4.977, 0.588, 10.124], [6.398, 3.643, 9.622], [1.223, 2.3, 4.385], [3.922, 4.802, 4.051], [0.301, 5.362, 0.79], [6.806, 7.011, 7.776], [0.518, 5.858, 5.709], [8.168, 5.415, 10.307], [0.661, 1.354, 10.272], [7.652, 8.681, 4.011], [5.962, 1.317, 5.145]]}}, "structure_relaxed_by_dft": {"cubic_cell_side_angstrom": 10.299, "positions_angstrom": {"Al": [[1.202, 7.483, 5.534], [0.399, 8.745, 0.984], [9.244, 5.194, 6.719], [10.183, 1.521, 8.721], [2.082, 2.448, 0.064], [2.648, 1.311, 3.951], [6.716, 0.753, 6.672], [9.149, 6.094, 1.333], [1.446, 4.679, 1.89], [7.814, 0.228, 9.515], [6.74, 1.75, 3.544], [9.933, 4.442, 9.627], [5.135, 9.594, 8.926], [1.173, 4.14, 5.03], [9.74, 6.068, 4.222], [9.327, 9.192, 3.777], [2.781, 8.883, 2.984], [6.899, 5.331, 3.524], [2.343, 1.248, 7.2], [7.626, 2.909, 7.975], [9.429, 9.549, 6.89], [7.207, 3.808, 0.885], [6.17, 8.552, 2.911], [4.056, 9.982, 5.932]], "Hf": [[4.713, 3.291, 5.435], [5.845, 5.2, 8.152], [9.787, 1.656, 1.684], [3.622, 7.116, 0.579], [4.505, 3.965, 2.264], [2.182, 5.028, 8.006], [4.598, 0.879, 1.725], [7.202, 7.292, 10.04], [2.007, 8.31, 8.328], [4.845, 2.357, 9.02], [9.658, 1.855, 5.254], [6.934, 7.691, 5.836], [4.03, 6.58, 5.082]], "O": [[9.15, 2.934, 8.921], [3.054, 9.948, 4.455], [6.389, 3.72, 4.202], [8.554, 1.664, 3.553], [3.118, 5.298, 1.516], [6.75, 7.726, 1.515], [2.358, 6.548, 9.388], [4.386, 8.403, 2.273], [5.362, 6.376, 9.883], [0.798, 4.987, 3.481], [4.056, 2.298, 3.428], [6.781, 9.136, 9.368], [2.489, 7.541, 4.247], [9.246, 7.731, 0.73], [6.208, 4.967, 1.894], [9.212, 0.064, 8.445], [1.408, 2.944, 1.692], [6.053, 0.094, 2.836], [6.133, 2.456, 1.889], [3.839, 2.686, 0.679], [1.942, 8.042, 1.6], [8.33, 6.198, 5.468], [8.133, 1.876, 6.541], [8.371, 0.75, 0.713], [10.253, 7.751, 4.151], [7.722, 4.589, 7.478], [5.675, 3.024, 7.228], [3.441, 1.611, 5.859], [9.797, 10.127, 5.238], [5.953, 6.753, 4.082], [1.354, 3.746, 9.368], [8.832, 3.352, 1.326], [6.86, 1.356, 8.552], [2.713, 0.396, 2.251], [3.971, 4.314, 8.642], [4.964, 8.396, 5.65], [0.922, 9.094, 9.665], [0.369, 8.304, 6.934], [0.63, 1.516, 7.114], [3.832, 8.573, 9.386], [5.053, 5.344, 6.314], [5.145, 0.091, 7.35], [2.91, 1.762, 8.764], [2.674, 9.804, 7.112], [8.543, 5.749, 2.945], [10.173, 9.871, 2.352], [2.526, 4.05, 6.192], [10.279, 5.404, 8.152], [9.787, 3.795, 5.682], [7.642, 9.428, 6.598], [2.626, 6.879, 6.737], [4.975, 0.572, 10.118], [6.4, 3.622, 9.608], [1.212, 2.301, 4.371], [3.923, 4.801, 4.032], [0.306, 5.362, 0.782], [6.798, 7.012, 7.783], [0.519, 5.852, 5.703], [8.163, 5.401, 10.297], [0.669, 1.345, 10.267], [7.643, 8.674, 4.015], [5.955, 1.33, 5.142]]}}, "run_times": ["melt and quench on the learned potential PET-MAD-S 1.6, 6 runs (99 to 102 atoms): 6,459 to 9,044 s each on 4 vCPUs (AMD EPYC).", "r²SCAN+rVV10 relaxation in VASP, 6 runs (99 to 102 atoms): 198 to 369 s each on 16 vCPUs (AMD EPYC, Intel Xeon).", "r²SCAN response to a field in VASP, 4 runs (99 to 102 atoms): 593 to 1,551 s each on 16 vCPUs (AMD EPYC, Intel Xeon).", "r²SCAN+rVV10 force constants in VASP, 4 runs (99 to 102 atoms): 431 to 593 s each on 16 vCPUs (AMD EPYC, Intel Xeon).", "r²SCAN+rVV10 elastic constants in VASP, 6 runs (99 to 102 atoms): 603 to 1,334 s each on 16 vCPUs (AMD EPYC, Intel Xeon).", "HSE06 levels in VASP, 4 runs (99 to 102 atoms): 114 to 205 s each on 16 vCPUs (AMD EPYC).", "r²SCAN optical spectrum in VASP, 4 runs (99 to 102 atoms): 380 to 662 s each on 16 vCPUs (AMD EPYC, Intel Xeon)."]}